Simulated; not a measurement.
{"formula": "Ca2Pt3AuGa4", "space_group": "P-4m2", "property": "plasma frequency and Fermi velocity", "method": {"name": "r²SCAN", "program": "The DFT code and BoltzTraP2 26.3.1", "known_error": "In our tests on 28 metals, its plasma frequencies missed the measured ones by 13% in the median and were mostly too high, most of all in the magnets Fe and FeSn, at 1.7 and 2.6 times the measured."}, "notes": ["BoltzTraP2 interpolated the bands from 276 irreducible k-points. The sums over the Fermi surface are at 300 K, without spin–orbit coupling. The plasma frequency is Drude's, unscreened. All electrons are taken to have one mean free path λ, which isn't calculated. Correlations that make electrons heavier are left out."], "values": {"plasma_frequency_eV": 4.98, "rms_fermi_velocity_1e5_m_per_s": 6.24, "resistivity_times_mean_free_path_1e-16_ohm_m2": 13.0, "lowest_plasma_frequency_eV": 3.73, "highest_plasma_frequency_eV": 5.5, "resistivity_times_mean_free_path_along_best_axis_1e-16_ohm_m2": 10.5, "resistivity_times_mean_free_path_along_worst_axis_1e-16_ohm_m2": 25.0}, "structure": {"cell": {"a": 4.331, "c": 10.235}, "sites": [["Ca", "2g", 0, 0.5, 0.2511], ["Pt", "1a", 0, 0, 0], ["Pt", "2g", 0, 0.5, 0.629], ["Au", "1b", 0.5, 0.5, 0], ["Ga", "1c", 0.5, 0.5, 0.5], ["Ga", "1d", 0, 0, 0.5], ["Ga", "2g", 0, 0.5, 0.8684]], "relaxed_in": "r²SCAN", "starting_structure": "a calculated one from the Alexandria database"}, "ground_state": {"method": "r²SCAN", "program": "dft", "energy_above_hull_meV_per_atom": 16, "magnetic_order": "none"}, "notes_on_the_results": {"notes": ["The plasma frequency is 5.50 eV in the ab plane and 3.73 along c, with a root mean square of 4.98. On their own k-mesh, these sums have 0.47 states per eV and atom at the Fermi level.", "The resistivity times λ is 10.5 × 10⁻¹⁶ Ω m² in the ab plane and 25.0 along c, with a harmonic mean of 13.0."]}, "run_times": {"this_property": ["r²SCAN single point with band energies (10 atoms, 256 k-points, bands at 50 k-points): 36 s on 4 vCPUs (AMD EPYC).", "r²SCAN single point with band energies, 4 runs (10 atoms, 256 k-points): from 18 s (bands at 276 k-points) to 39 s (bands at 320 k-points) on 16 vCPUs (AMD EPYC), summing to 1.8 min.", "BoltzTraP2, band interpolation and Boltzmann transport, 3 runs (10 atoms, 10 bands): from 7 s (126 irreducible k-points) to 9 s (50 irreducible k-points) on 4 vCPUs (Intel Xeon), summing to 24 s.", "Together these used 33 vCPU-minutes."]}}